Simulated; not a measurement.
{"formula": "LiMoO2", "space_group": "C2/m", "property": "effective masses", "method": {"name": "r²SCAN+U without spin–orbit coupling or phonons, as the bare bands' conductivity masses, averaged over each edge's carriers at 300 K", "program": "The DFT code and BoltzTraP2 26.3.1"}, "notes": ["A carrier's mass is the harmonic mean over directions.", "The distance to the next band is the least at one k-point, among the states within 0.1 eV of the edge.", "The masses are averaged over magnetic domains.", "The moments are held in their order, which a real crystal may have lost at 300 K. Another order, even of nearly the same energy, can halve or double a heavy mass.", "The magnetic cell is 4 times as large as the crystal's primitive cell. That folds the bands, so the next band can be the same one, brought from another wavevector.", "These masses can depend strongly on the U, and with the same U two codes differed by a quarter in one of our tests. Real carriers in such a crystal may hop as small polarons, which are left out.", "The remaining notes are on the crystal's structure and ground state.", "The gap in r²SCAN+U may be too narrow, but a U on Mo or W can also open a gap in a crystal that is really a metal.", "r²SCAN+U can choose the wrong magnetic order, or give one to a crystal that really has none."], "caution": "Some of these results are doubtful; see the notes after them.", "structure": {"cell": {"a": 5.376, "b": 3.006, "c": 5.342, "beta": 110.21}, "sites": [["Li", "2c", 0, 0, 0.5], ["Mo", "2b", 0, 0.5, 0], ["O", "4i", 0.2562, 0, 0.2428]], "relaxed_in": "r²SCAN+U (U = 2.7 eV on Mo)", "starting_structure": "a calculated one from the Materials Project"}, "values": {"electron_mass_mₑ": 4.6, "electron_masses_by_direction_mₑ": {"along b": 2.7, "at 4° from a": 4.2, "at 4° from the normal to the ab plane": 21}, "electron_density_of_states_mass_mₑ": 8.9, "effective_density_of_conduction_states_at_300_K_per_cm3": 6.7e+20, "distance_to_the_next_conduction_band_of_its_spin_eV": 0.03, "hole_mass_mₑ": 5.3, "hole_masses_by_direction_mₑ": {"at 5° from a": 2.9, "along b": 6.3, "at 5° from the normal to the ab plane": 15}, "hole_density_of_states_mass_mₑ": 9.7, "effective_density_of_valence_states_at_300_K_per_cm3": 7.6e+20, "distance_to_the_next_valence_band_of_its_spin_eV": 0.05}, "ground_state": {"method": "r²SCAN+U", "program": "dft", "energy_above_hull_meV_per_atom": 0, "magnetic_order": "antiferromagnetic"}, "notes_on_the_results": {"notes": ["HSE06 puts a band edge in another valley, so the masses may differ from these.", "The remaining notes are on the crystal's structure and ground state.", "The crystal's relaxation began in space group C2/m with 8 atoms in the primitive cell, and ended within 0.03 Å of a smaller cell in that group.", "The lowest calculated mixture of competing phases rests on the fitted energy of Mo, with which that metal's compounds are usually off by 0.1 eV for each of its atoms, and seldom by over 0.3. Alloys and other metal-rich compounds of Mo are left out in r²SCAN+U, and one of them might lower the mixture.", "In its magnetic order, a distortion shifts atoms by up to 0.08 Å, which is averaged out in the structure that is given.", "A U works against bonds between atoms of Mo or W, and favours moments in their place. In this crystal, atoms of Mo or W have moments, and their polyhedra share edges or faces. Not all such neighbours really bond. But if these do, their moments, their couplings and the gap may be false, and a form with shorter bonds may be more stable. An oxide may also seem much more stable than it is: of 36 with such moments, the U lowered the energy above the hull in 28, and by over 100 meV per atom in 11."], "on_the_method": {"known_error": "We have no test on magnets or on bands as narrow as its electrons' and holes', whose masses depend strongly on the functional and the U, and whose real carriers often hop as small polarons."}}, "run_times": {"this_property": ["r²SCAN+U single point with band energies, 6 runs (16 atoms, 240 k-points, spin-polarised): from 10 s (bands at 2 k-points) to 24 s (bands at 320 k-points) on 16 vCPUs (AMD EPYC), summing to 2.0 min.", "BoltzTraP2, band interpolation and Boltzmann transport (16 atoms, 16 bands, 696 irreducible k-points): 19 s on 4 vCPUs (AMD EPYC).", "Together these used 33 vCPU-minutes."]}}